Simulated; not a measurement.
{"formula": "Ag7TeSe3", "space_group": "Cm", "property": "electric field gradients and quadrupole couplings", "method": {"name": "r²SCAN", "program": "dft", "known_error": "In our tests on 74 crystals, 83 quadrupole couplings of various elements lay typically 10% from the measured ones, and within 25% four times in five, though small ones can be far off."}, "notes": ["The gradients are for atoms at rest. Vzz is the tensor's principal value of largest size. A site's number counts its element's sites in the structure's order.", "Spin–orbit coupling is left out, which can move the gradients at and beside Te. In our tests it moved some heavy elements' by next to nothing, and Bi's in Bi₂Se₃ by over half."], "caution": "Some of these results are doubtful; see the notes after them.", "structure": {"cell": {"a": 9.327, "b": 9.379, "c": 7.387, "beta": 127.28}, "sites": [["Ag", "2a", 0, 0, 0], ["Ag", "2a", 0.2473, 0, 0.5063], ["Ag", "2a", 0.5164, 0, 0.2457], ["Ag", "4b", 0.021, 0.2156, 0.5061], ["Ag", "4b", 0.2878, 0.2668, 0.0036], ["Te", "2a", 0.6214, 0, 0.7047], ["Se", "2a", 0.1737, 0, 0.8066], ["Se", "4b", 0.16, 0.2475, 0.2523]], "relaxed_in": "r²SCAN", "starting_structure": "a calculated one from the Alexandria database"}, "values": {"sites": {"Ag1": {"Vzz_1e21_V_per_m2": 1.32, "asymmetry": 0.44, "Vzz_axis": "at 48° to its shortest bond (to Se)"}, "Ag2": {"Vzz_1e21_V_per_m2": 1.54, "asymmetry": 0.32, "Vzz_axis": "at 87° to its shortest bond (to Se)"}, "Ag3": {"Vzz_1e21_V_per_m2": 5.52, "asymmetry": 0.19, "Vzz_axis": "along a"}, "Ag4": {"Vzz_1e21_V_per_m2": -3.38, "asymmetry": 0.82, "Vzz_axis": "at 37° to its shortest bond (to Se)"}, "Ag5": {"Vzz_1e21_V_per_m2": 1.88, "asymmetry": 0.48, "Vzz_axis": "at 66° to its shortest bond (to Se)"}, "Te": {"Vzz_1e21_V_per_m2": -20.7, "asymmetry": 0.03}, "Se1": {"Vzz_1e21_V_per_m2": -13.9, "asymmetry": 0.13}, "Se2": {"Vzz_1e21_V_per_m2": 11.8, "asymmetry": 0.82}}}, "ground_state": {"method": "r²SCAN", "program": "dft", "energy_above_hull_meV_per_atom": 59, "magnetic_order": "none"}, "notes_on_the_results": {"notes": ["At Ag1, a coarser mesh of k-points changes the gradient by 5%.", "At Ag2, a coarser mesh of k-points changes the gradient by 6%.", "By Löwdin's projections, Ag3's d orbitals hold 9.88 electrons, and dxy + dx²−y² − (dxz + dyz)/2 − dz² is −0.02, with z along the axis of Vzz; Ag4's d orbitals hold 9.89 electrons, and dxy + dx²−y² − (dxz + dyz)/2 − dz² is +0.01, with z along the axis of Vzz; Ag5's d orbitals hold 9.88 electrons, and dxy + dx²−y² − (dxz + dyz)/2 − dz² is −0.01, with z along the axis of Vzz. These counts move charge from anions to cations, so they compare only between sites with like neighbours, and to about 0.03 electron. A positive imbalance makes Vzz more positive, but uneven p orbitals, which aren't counted, often outweigh it.", "At Te, Se1 and Se2, a coarser mesh of k-points may change the gradient by up to a quarter, or by 0.04 × 10²¹ V/m² where it is small.", "Where the asymmetry is near 1, Vzz's sign and axis say little."]}, "run_times": {"this_property": ["r²SCAN single point with electric field gradients, 2 runs (11 atoms): 33 s (392 k-points) and 87 s (810 k-points) on 16 vCPUs (Intel Xeon).", "r²SCAN single point (11 atoms, 392 k-points): 68 s on 16 vCPUs (Intel Xeon).", "Together these used 50 vCPU-minutes."]}}